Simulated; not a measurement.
{"formula": "SiC", "space_group": "P6_3mc", "property": "band gap under pressure", "method": {"name": "r²SCAN, from cells of slightly less and more volume with the shape and atoms relaxed, at 0 K", "program": "dft", "known_error": "In our tests of r²SCAN on nine mostly stiff crystals without moments, the gap's dE/d ln V was on average 1.0 eV from the measured one and its dE/dP 7 meV per GPa, though a soft crystal's error per GPa can be many times that."}, "notes": ["The remaining notes are on the crystal's structure and ground state.", "The gap in r²SCAN is typically 20 to 30% too narrow, by our tests."], "caution": "Some of these results are doubtful; see the notes after them.", "values": {"gap_slope_with_pressure_meV_per_GPa": -0.1, "gap_slope_with_log_volume_eV": 0.02, "least_direct_gap_slope_with_log_volume_eV": -0.22, "hydrostatic_bulk_modulus_GPa": 228}, "measured": ["Measured: bulk modulus 216.5 GPa (6H, ultrasonic).", "Measured: bulk modulus 226 GPa (6H polytype, single crystal, 300 K, single-crystal XRD in diamond anvil cell).", "Measured: bulk modulus 230.2 GPa (6H, pressure derivative fixed at 4, XRD).", "Measured on SiC (6H, P63mc): pressure slope of the gap 2 meV/GPa (29 K, indirect, N-doped, up to 5 GPa)."], "structure": {"cell": {"a": 3.079, "c": 15.106}, "sites": [["Si", "2a", 0, 0, 0], ["Si", "2b", "1/3", "2/3", 0.1668], ["Si", "2b", "1/3", "2/3", 0.8333], ["C", "2a", 0, 0, 0.3746], ["C", "2b", "1/3", "2/3", 0.0418], ["C", "2b", "1/3", "2/3", 0.7083]], "relaxed_in": "r²SCAN", "starting_structure": "a measured one from the Crystallography Open Database"}, "ground_state": {"method": "r²SCAN", "program": "dft", "energy_above_hull_meV_per_atom": 0, "band_gap_eV": 2.39, "magnetic_order": "none"}, "notes_on_the_results": {"notes": ["With 2% less and more volume (steps of 0.02 in ln V), and the shape and atoms relaxed, the pressure changes by +4.73 and −4.38 GPa, which is a bulk modulus of 228 GPa. Each 1% of volume changes a by 0.33% and c by 0.33%.", "The r²SCAN gap changes by 0 meV when squeezed and by 0 meV when stretched, so dE/d ln V is 0.02 eV and dE/dP is −0.1 meV per GPa.", "The least direct gap changes by +4 meV when squeezed and by −5 meV when stretched, so its dE/d ln V is −0.22 eV and its dE/dP is 1.0 meV per GPa.", "A slope of under 1 eV in the volume is within the method's error, so even its sign is unsure.", "The remaining notes are on the crystal's structure and ground state.", "One structure of this formula that might lie lower, SiC (a second form in space group R3m, with 98 atoms in its primitive cell), went uncalculated, so the energy above the hull may be too low."]}, "run_times": {"this_property": ["r²SCAN relaxation in a fixed cell, 5 runs (12 atoms, 432 k-points): from 6 s (2 steps) to 15 s (4 steps) on 16 vCPUs, summing to 58 s.", "r²SCAN single point with band energies, 3 runs (12 atoms, 128 k-points, bands at 32 k-points): 8 to 9 s each on 4 vCPUs (AMD EPYC), summing to 26 s.", "Together these used 17 vCPU-minutes."]}}